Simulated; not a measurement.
{"formula": "La2In3NpTe6", "space_group": "C2/m", "property": "relaxed structure and formation energy", "method": {"name": "r²SCAN+rVV10", "program": "dft", "known_error": "On compounds of Pa to Cm in our tests, with or without rVV10, it missed over 50 measured formation enthalpies by 0.07 to 0.08 eV per atom and 147 volumes by 2.2% on average."}, "notes": ["A learned potential took the relaxation's first steps, and DFT finished it. No distortion of lower symmetry was looked for, except any that an order of spins or orbitals brings, so the crystal may be unstable against one.", "The values with spin–orbit coupling rest on a further run, with no atom moved and the spins started along c. All the others leave it out. With Pa to Cm we haven't tested the coupling's effect on the formation energy against measurement, and it can differ much between functionals and between programs.", "The hull is built from a list of measured and predicted phases of these elements, in the same method. Most of those were relaxed by a learned potential and then loosely by DFT, which in a few left the potential's cell as it was.", "In our tests the cohesive energies of Th to Cm missed by up to 1 eV per atom.", "A label such as In1 counts that element's sites, in the structure's order.", "Our list of phases has no other structure of this formula, so none was compared.", "A partly filled 5f shell has several states in r²SCAN, and a calculation can end in one that is up to 0.1 eV per atom above the lowest, with another gap and another ranking of the magnetic orders.", "The moments on neptunium are the spins alone, without the orbital moment, which opposes the spin and is usually as large or larger. The real moments on neptunium, and their order, may be quite different, or they may vanish.", "Neptunium has no stable isotope, so this crystal is radioactive.", "Its gap is called direct or indirect in the zone of the magnetic cell, which is twice as large as the crystal's primitive cell and folds its bands.", "With moments on an open 5f shell, the gap in r²SCAN+rVV10 was typically one to two thirds of HSE06's in our tests, both without spin–orbit coupling, which may narrow them.", "r²SCAN+rVV10 can choose the wrong magnetic order, or give one to a crystal that really has none."], "values": {"formation_energy_eV_per_atom": -1.115, "energy_above_hull_meV_per_atom": 89, "cohesive_energy_eV_per_atom": 4.14, "band_gap_eV": 0.52, "gap_is_direct": false, "least_direct_gap_eV": 0.87, "density_g_per_cm3": 6.26, "volume_Å3_per_atom": 35.94, "magnetic_order": "antiferromagnetic", "kind_of_order_is_decided_in_this_method": true, "net_moment_μB_per_formula_unit": 0.0, "formation_energy_with_spin_orbit_eV_per_atom": -1.091, "band_gap_with_spin_orbit_eV": 0.43, "dimensions_of_bonding": 3, "is_polar": false, "nearest_neighbours_Å": {"Np–Te": 3.17, "La–Te": 3.22, "In–Te": 3.39}, "neighbours": {"La": "6 Te (4 at 3.22 and 2 at 3.23 Å) [LaTe₆ octahedron]", "In1": "6 Te (4 at 3.39 and 2 at 3.44 Å) [InTe₆ octahedron, angles 82 to 98°]", "In2": "6 Te (4 at 3.39 and 2 at 3.44 Å) [InTe₆ octahedron, angles 83 to 97°]", "Np": "6 Te (4 at 3.17 and 2 at 3.18 Å) [NpTe₆ octahedron]", "Te1": "1 Np at 3.18 Å, 2 La at 3.23 Å and 3 In (2 at 3.39 and 1 at 3.44 Å)", "Te2": "1 Np at 3.17 Å, 2 La at 3.22 Å and 3 In (2 at 3.39 and 1 at 3.44 Å)"}, "lowest_mixture_of_other_formulas": [{"formula": "LaInTe2", "space_group": "Amm2", "share_of_atoms": 0.667, "formation_energy_eV_per_atom": -1.328, "structure_is_from": "Alexandria"}, {"formula": "Np2Te3", "space_group": "Pnma", "share_of_atoms": 0.208, "formation_energy_eV_per_atom": -1.35, "structure_is_by_analogy": true}, {"formula": "In4Te3", "space_group": "Pnnm", "share_of_atoms": 0.097, "formation_energy_eV_per_atom": -0.377, "structure_is_from": "the Materials Project"}, {"formula": "In", "share_of_atoms": 0.028}], "energy_above_that_mixture_meV_per_atom": 89}, "structure": {"cell": {"a": 7.884, "b": 13.651, "c": 8.434, "beta": 108.15}, "sites": [["La", "4g", 0, 0.1665, 0], ["In", "2c", 0, 0, 0.5], ["In", "4h", 0, 0.3327, 0.5], ["Np", "2b", 0, 0.5, 0], ["Te", "4i", 0.2493, 0, 0.2306], ["Te", "8j", 0.24, 0.3362, 0.2286]], "relaxed_in": "r²SCAN+rVV10", "before_relaxation": {"source": "a calculated one from the Alexandria database", "space_group": "C2/m", "cell": {"a": 7.922, "b": 13.717, "c": 8.509, "beta": 108.07}, "sites": [["La", "4g", 0, 0.1665, 0], ["In", "2c", 0, 0, 0.5], ["In", "4h", 0, 0.3325, 0.5], ["Np", "2b", 0, 0.5, 0], ["Te", "4i", 0.2501, 0, 0.2268], ["Te", "8j", 0.2376, 0.3371, 0.2248]]}}, "notes_on_the_results": {"notes": ["A run with spin–orbit coupling can settle in several states, so it was started both afresh and from the saved density of a run without the coupling. The start from the density gives the values with the coupling, since it ended 86 meV per Np atom below the fresh start, which had a gap of 0.41 eV. These starts can't rule out a still lower state. Each run that read the density was on the DFT code, and its time includes a repeat of the run that saved it.", "Through its 6 Te, La shares edges with 3 La, 6 In and 3 Np, and corners with 6 In. Through its 6 Te, each In shares edges with 4 La, 6 In and 2 Np, and corners with 4 La and 2 Np. Through its 6 Te, Np shares edges with 6 La and 6 In, and corners with 6 In.", "The formation energy is relative to double hcp La, fcc In, α-Np and trigonal Te.", "The spins lie 7.9 Å or more apart and hardly couple, so they would be paramagnetic at all but the lowest temperatures."]}, "run_times": {"relaxation_and_ground_state": ["The learned potential PET-OMat, first guess at the structure, which DFT may not use (12 atoms): 5 s on 4 vCPUs (AMD EPYC).", "r²SCAN+rVV10 single point (12 atoms, 3×3×3 k-mesh, spin-polarised): 47 s on 4 vCPUs (AMD EPYC).", "r²SCAN+rVV10 single point, 10 runs (spin-polarised): from 13 s (12 atoms, 45 k-points, light settings) to 76 s (24 atoms, 32 k-points, light settings) on 16 vCPUs, summing to 6.1 min.", "r²SCAN+rVV10 relaxation, 3 runs (spin-polarised): from 63 s (12 atoms, 100 k-points, 2 steps) to 7.8 min (24 atoms, 50 k-points, 2 steps) on 16 vCPUs, summing to 9.9 min.", "r²SCAN+rVV10 single point with band energies, 3 runs (24 atoms, spin-polarised): from 68 s (16 k-points, bands at 11 k-points) to 3.5 min (50 k-points, bands at 35 k-points) on 16 vCPUs, summing to 6.8 min.", "r²SCAN+rVV10+SOC single point with band energies, with its SCF unconverged (24 atoms, 16 k-points, bands at 11 k-points): 46 min on 16 vCPUs (Intel Xeon).", "r²SCAN+rVV10+SOC single point with band energies, 2 runs (24 atoms, 16 k-points, bands at 11 k-points): 17 to 29 min each on 32 vCPUs (Intel Xeon).", "Together these used 43 vCPU-hours."]}}